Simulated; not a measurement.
{"series": "Knocking Al, kicked with one shared ligand, off bare Al(100), along the normal, after a modification (4 in the cell, or 3.1 per nm²)", "what_changes": "the modifier, and with it the site", "about": "These values are gathered from the members' own records, and the series may have further members that aren't given here. A pair of members is compared in the methods that have both. The methods disagree on it if two put it in opposite orders, each by more than any stated margin, and it's otherwise too close to tell if one is within that margin. Signs are counted likewise. A percentage is null where the mean size is within the margin. Agreement between methods doesn't show that they're right.", "quantities": [{"quantity": "the least kick that takes it off, in eV", "methods_and_checks": ["Molecular dynamics in r²SCAN in VASP, on few k-points, with each threshold found to within 3%. Where surfaces are compared, each has one site, chosen for its few bonds to the host, and beside a foreign atom if any is. It needn't be the easiest site. A group's atoms all get the same velocity, and the threshold for a recoil of just one of them could be quite different. A sample was searched again in other functionals. Three thresholds in r²SCAN were checked against electron-beam damage. A threshold's largest part is the energy to free an atom, which was checked by 24 elements' cohesive energies, without zero-point or spin–orbit terms. In r²SCAN those are a mean of 0.36 eV (6%) off, and the differences between elements 0.51 eV (25%), of which 94% have the right sign. The three thresholds meet the marks that were set beforehand, but those differences miss theirs, of 20%, so a comparison between elemental solids is rough."], "members": [{"member": "added Cl: AlCl from atom 65, with 7 bonds to Al", "r²SCAN": 4.24}, {"member": "added F: AlF from atom 68, with 8 bonds to Al", "note": "Al₂F₄ leaves. A weaker kick tears the group apart, so this doesn't show how strongly its leading atom is held. Its own record lists doubts.", "r²SCAN": 5.81}]}, {"quantity": "the frozen removal energy, in eV", "methods_and_checks": ["In VASP, on few k-points. The energy to take the kicked atoms far away with every atom frozen, theirs and the slab's, as single points on the r²SCAN structure. The slab and the free atoms are each neutral, and each the lowest that a few starting spins led to. The other methods start from r²SCAN's electronic states, and only rVV10 has long-range dispersion. Nothing relaxes, so it's more than a desorption energy. It can't be measured."], "members": [{"member": "added Cl: AlCl from atom 65, with 7 bonds to Al", "r²SCAN": 3.31, "r²SCAN+rVV10": 3.58, "PBEsol": 3.3, "RPBE": 2.38}, {"member": "added F: AlF from atom 68, with 8 bonds to Al", "note": "Its own record lists doubts.", "r²SCAN": 4.93, "r²SCAN+rVV10": 5.13, "PBEsol": 4.79, "RPBE": 3.87}], "agreement": {"margin": 0.1, "all methods": {"on_each_member's_sign": {"agree": 2, "disagree": 0}, "on_each_pair's_order": {"agree": 1, "disagree": 0}}, "r²SCAN+rVV10 against r²SCAN": {"on_each_member's_sign": {"agree": 2, "disagree": 0}, "on_each_pair's_order": {"agree": 1, "disagree": 0}, "mean_difference": 0.235, "mean_absolute_difference_as_percent_of_the_mean_size": 5.7, "mean_absolute_difference_in_changes_between_members_as_percent_of_their_mean_size": 4.3}, "PBEsol against r²SCAN": {"on_each_member's_sign": {"agree": 2, "disagree": 0}, "on_each_pair's_order": {"agree": 1, "disagree": 0}, "mean_difference": -0.075, "mean_absolute_difference_as_percent_of_the_mean_size": 1.8, "mean_absolute_difference_in_changes_between_members_as_percent_of_their_mean_size": 8.0}, "RPBE against r²SCAN": {"on_each_member's_sign": {"agree": 2, "disagree": 0}, "on_each_pair's_order": {"agree": 1, "disagree": 0}, "mean_difference": -0.995, "mean_absolute_difference_as_percent_of_the_mean_size": 24.2, "mean_absolute_difference_in_changes_between_members_as_percent_of_their_mean_size": 8.0}}}]}